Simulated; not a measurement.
{"formula": "CoRhPd", "space_group": "Cmcm", "property": "electric field gradients and quadrupole couplings", "method": {"name": "r²SCAN", "program": "our DFT code", "known_error": "In our tests on 74 crystals, none a known magnet or with a U, 83 quadrupole couplings lay typically 10% from the measured ones, but small ones can be far off, and in four salts with nearly degenerate d orbitals Fe's Mössbauer splittings were mostly 1.6 to 3 times too large."}, "notes": ["The gradients are for atoms at rest. Vzz is the tensor's principal value of largest size. A coupling is the size of eQVzz/h, for the isotope's tabulated quadrupole moment Q (Stone, IAEA, INDC(NDS)-0833, 2021).", "The gradient at Pd is what is left of large parts that cancel. In our repeats of gradients over 0.3 × 10²¹ V/m² that passed our other checks, our DFT code's and VASP's sizes differed by over a quarter at 3 of 36 sites of Pd and 12 of 55 of Pt.", "The gradients are those of the magnetic state, whose order, uneven filling of the orbitals or slight distortion can give a site a gradient or an asymmetry that the structure's symmetry forbids. Where it makes a site's atoms differ, the largest is given. An NQR line leaves out the hyperfine field of that order, which would split it.", "The remaining notes are on the crystal's structure and ground state.", "r²SCAN puts the magnetic metals Cr, Fe and Co too low in energy beside many of their compounds, so one that has been made can seem unstable, most of all where that element is among its competing phases.", "r²SCAN can give a metal moments that are too large, or that the real one lacks, and can choose the wrong order."], "caution": "Some of these results are doubtful; see the notes after them.", "structure": {"cell": {"a": 2.68, "b": 15.226, "c": 3.955}, "sites": [["Co", "4c", 0, 0.0401, 0.25], ["Rh", "4c", 0, 0.3946, 0.25], ["Pd", "4c", 0, 0.205, 0.25]], "relaxed_in": "r²SCAN", "starting_structure": "a calculated one from the Alexandria database"}, "values": {"sites": {"Co": {"Vzz_1e21_V_per_m2": -2.6, "asymmetry": 0.53, "Vzz_axis": "along c", "isotope": "59Co", "quadrupole_coupling_size_MHz": 26.4, "highest_NQR_line_MHz": 5.49}, "Rh": {"Vzz_1e21_V_per_m2": 2.73, "asymmetry": 0.56}, "Pd": {"Vzz_1e21_V_per_m2": 2.0, "asymmetry": 0.22, "isotope": "105Pd", "quadrupole_coupling_size_MHz": 31.9, "highest_NQR_line_MHz": 9.47}}}, "ground_state": {"method": "r²SCAN", "program": "our DFT code", "energy_above_hull_meV_per_atom": 20, "magnetic_order": "ferromagnetic", "kind_of_order_is_decided_in_this_method": false}, "notes_on_the_results": {"notes": ["By Löwdin's projections, Co's d orbitals hold 7.61 electrons, and dxy + dx²−y² − (dxz + dyz)/2 − dz² is −0.04, with z along the axis of Vzz. These counts move charge from anions to cations, so they compare only between sites with like neighbours, and to about 0.03 electron. A positive imbalance makes Vzz more positive, but uneven p orbitals, which aren't counted, often outweigh it.", "At Rh and Pd, a coarser mesh of k-points may change the gradient by up to a quarter, or by 0.04 × 10²¹ V/m² where it is small.", "The remaining notes are on the crystal's structure and ground state.", "The magnetic order is undecided, since the lowest states are too close to rank with confidence.", "The ground state leaves out spin–orbit coupling, which is strong on Rh, and can change or remove the moments, and with them the order and any gap."]}, "run_times": {"this_property": ["Our DFT code, r²SCAN single point with electric field gradients, 2 runs (6 atoms, spin-polarised): 64 s (2,560 k-points) and 97 s (5,120 k-points) on 16 vCPUs (AMD EPYC).", "Our DFT code, r²SCAN single point (6 atoms, 1,188 k-points, spin-polarised): 1.8 min on 4 vCPUs (AMD EPYC).", "Together these used 50 vCPU-minutes."]}}